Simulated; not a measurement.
{"formula": "WSeS", "space_group": "P-6m2", "property": "point defect", "of": {"defect": "W vacancy", "site": ["W", "1d", "1/3", "2/3", 0.5]}, "method": {"name": "r²SCAN+rVV10 supercell at one k-point, searched from several starting structures in PBEsol, corrected for its size, and set against HSE06's band edges", "program": "VASP 6.6.1, with our DFT code for the band edges and the permittivity, and pydefect 0.10.1 for the correction", "known_error": "This sort of defect wasn't checked systematically, but donors' levels deeper than 0.1 eV were 0.4 eV from measured ones on average, and anion vacancies' 0.6 eV; formation energies were 0.5 eV off for Schottky and Frenkel pairs, nearly all in halides, and a like calculation of neutral oxygen vacancies was 0.8 eV off."}, "notes": ["Charges from +2 to −4 were calculated, in a supercell of 54 atoms whose images lie 9.7 Å apart. There, at one mean-value k-point, away from Γ, VASP relaxed 41 defect structures with PBEsol, and then, with r²SCAN+rVV10, the best at each charge that the defect held. A relaxation stops, often at its first step in the second functional, once it is predicted to gain under 4 meV more in the first or 8 meV in the second, and that gain is counted. One that runs out of steps may have up to 50 meV left. The size correction (after Kumagai and Oba) uses a static permittivity of 6.0 to 14.1 by axis. Of two sites it is on the one that is lowest at a charge of −4, by 0.23 eV in PBEsol. Its other charges were started only there, and on another site its levels may differ.", "The remaining notes are on the crystal's structure and ground state.", "With spin–orbit coupling a gap in r²SCAN+rVV10 is usually too narrow, so it needn't be nearer the real one than the gap without."], "caution": "Some of these results are doubtful; see the notes after them.", "values": {"host_band_gap_eV": 1.18, "stable_charges": [1, 0, -1], "transition_levels": [{"charges": "+1/0", "above_valence_band_eV": 0.17, "below_conduction_band_eV": 1.01}, {"charges": "0/-1", "above_valence_band_eV": 0.78, "below_conduction_band_eV": 0.4}], "formation_energy_with_fermi_level_at_valence_band_top_eV": {"+2": 3.88, "+1": 3.36, "0": 3.52, "-1": 4.3, "-2": 5.55, "-3": 7.38}, "formation_energy_with_fermi_level_in_mid_gap_eV": 3.52, "growth_for_these_energies": {"favours_the_defect": "most", "chemical_potentials_from_elements_at_0_K_eV": {"W": -1.84}, "in_equilibrium_with": ["the phases into which the crystal would decompose, in its place", "elemental Se", "solid WSe₂ from the Materials Project"]}, "opposite_growth": {"chemical_potentials_from_elements_at_0_K_eV": {"W": 0.0}, "in_equilibrium_with": ["the phases into which the crystal would decompose, in its place", "elemental W"], "adds_to_formation_energy_eV": 1.84}, "capture_of_a_carrier": {"charge_before": -1, "captures": "hole", "zero_phonon_line_eV": 0.78, "relaxation_energy_eV": 0.07, "mean_phonon_energy_meV": null, "huang_rhys_factor": null, "classical_barrier_to_nonradiative_capture_eV": null, "emission_peak_if_radiative_eV": 0.71, "emission_width_at_300_K_eV": 0.15}}, "structure": {"cell": {"a": 3.232, "c": 12.826}, "sites": [["W", "1a", 0, 0, 0], ["W", "1d", "1/3", "2/3", 0.5], ["Se", "2g", 0, 0, 0.3682], ["S", "2h", "1/3", "2/3", 0.1203]], "relaxed_in": "r²SCAN+rVV10", "starting_structure": "a calculated one from the Alexandria database"}, "ground_state": {"method": "r²SCAN+rVV10", "program": "our DFT code", "energy_above_hull_meV_per_atom": 13, "magnetic_order": "none"}, "notes_on_the_results": {"notes": ["Aligned by the mean electrostatic potential, HSE06's valence-band top lies 0.21 eV below r²SCAN+rVV10's, and its conduction-band bottom 0.10 eV above r²SCAN+rVV10's, whose gap is 0.87 eV with the supercell's settings. These values leave out spin–orbit coupling, which narrows the ground state's gap by 0.11 eV. Unless it is said below, a deep level stays put while those edges move, so its depth changes by that edge's shift.", "At a charge of −1, with one unpaired electron and 77% of the atoms' spin on three Se and four W, its 6 nearest Se (at first 2.52 Å away) move by up to 0.1 Å outwards and 0.3 Å inwards. At a charge of 0, with two unpaired electrons and 65% of the atoms' spin on two W and two Se, its 6 nearest Se (at first 2.52 Å away) move by up to 0.2 Å outwards and 0.3 Å inwards. At a charge of +1, with one unpaired electron and 56% of the atoms' spin on three W, its 6 nearest Se (at first 2.52 Å away) move by up to 0.3 Å inwards.", "These energies put the crystal 13 meV per atom above its competing phases of other formulas, which is within the functional's error, so it is taken as level with them, which narrows the chemical potentials' range or fixes them.", "At a charge of −1 the defect can capture a hole from the valence-band top, which frees 0.78 eV. The atoms then move, by 4.3 amu^½ Å in mass-weighted distance, and give 0.07 eV to phonons, so the emission peaks at 0.71 eV. They relax too little within the cell for the phonons' energy to be told from noise, but by a classical estimate the band is 0.15 eV wide at half its height at 300 K. As it came, that energy is 15 meV, for a Huang–Rhys factor of 4.9, which is only for information. The two states' parabolas cross 1.7 eV up, which is the classical barrier to capture without light. Any error in HSE06's gap passes into these energies. With so little relaxation the barrier can't be told from noise either. In our tests in GaN, this method's emission peaks were 0.15 to 0.9 eV too low.", "At a charge of −2 or above, the vacancy's holes can bond the anions around it in many ways. So further starting structures brought those anions together, or moved one towards the empty site. The most promising new structures, if any, were also relaxed in r²SCAN+rVV10, and count where it finds them clearly lower. A still lower one isn't ruled out. The spin isn't settled, since with three unpaired electrons the charge of +1 lies only about 0.02 eV higher than with one; and with no unpaired electrons the charge of 0 lies only about 0.03 eV higher than with two; and with three unpaired electrons the charge of −1 lies only about 0.03 eV higher than with one. Not every starting structure settled in the search for a distortion that traps a hole at a charge of −2, so a lower state at a charge of −1 may have been missed.", "At a charge of +2 and −3, where it isn't stable, the last carriers may be the band's own, which only so small a cell holds near the defect. The size correction reaches 1.5 eV, so the energy at a charge of −3 is less sure. The level (+1/0) lies inside r²SCAN's own valence band, and would leave the gap if it moved with that edge to HSE06's. Each charge's spin was chosen at a k-point that splits degenerate levels, and in PBEsol unless another came close there, so a higher one may be the true one.", "The remaining notes are on the crystal's structure and ground state.", "The crystal's relaxation began in space group P3m1 with 6 atoms in the primitive cell, and ended within 0.03 Å of the higher symmetry of space group P-6m2.", "At its size, the gap in r²SCAN+rVV10 is typically 20 to 40% too narrow, by our tests, and can be under half the real one."]}, "run_times": {"this_property": ["Our DFT code, r²SCAN single point, 2 runs (6 atoms): 5 s (98 k-points) and 6 s (432 k-points) on 4 vCPUs (AMD EPYC).", "Our DFT code, r²SCAN single point with band energies, 3 runs (6 atoms): from 6 s (243 k-points, bands at 4 k-points) to 14 s (300 k-points, bands at 124 k-points) on 4 vCPUs (AMD EPYC), summing to 28 s.", "Our DFT code, HSE06 single point with band energies (6 atoms, 243 k-points, bands at 1 k-point): 45 s on 16 vCPUs (AMD EPYC).", "Our DFT code, HSE06 single point (6 atoms, 243 k-points): 25 s on 16 vCPUs (AMD EPYC).", "Our DFT code, r²SCAN DFPT Γ-point phonons, permittivity and Born charges with their ground state (6 atoms, 300 k-points, further k-points of its own for the field's response): 20 s on 16 vCPUs (AMD EPYC).", "pydefect, finite-size charge corrections, 41 runs: 2 to 4 s each on 4 vCPUs, summing to 1.9 min.", "Its runs, timed or not, include those on the perfect crystal, and any on an element, but not those behind its hull of competing phases."]}}